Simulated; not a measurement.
{"formula": "Ba2TiO4", "space_group": "P2_1/c", "property": "Seebeck coefficient against doping and temperature", "of": {"carriers": "electrons"}, "method": {"name": "Boltzmann equation at a constant relaxation time, on r²SCAN's bands with spin–orbit coupling", "program": "The DFT code and BoltzTraP2 26.3.1", "known_error": "In our only tests with gaps over 1 eV in r²SCAN, on three oxides and TiCoSb, whose gaps reach 2.2 eV, it fell short of all 14 measured coefficients, typically by a third. Our checks add no k-points between the lines that a note describes, so a value can occasionally be off by several times what they show, above all where many bands cross near an edge, as in a supercell."}, "notes": ["Each mass is that of one parabolic band with as many electrons and the same conductivity or Seebeck coefficient.", "The values without an axis are for grains of all orientations side by side. In so low a symmetry the axes are the conductivity's principal ones, which are found anew at each doping and temperature.", "While one sign of carrier conducts, the coefficient depends on how the relaxation time changes with energy, and not on its length. The second set of values has scattering in proportion to the density of states, which in doped crystals missed measurements by more, nearly always falling short, and sometimes had the wrong sign.", "Doping only moves the Fermi level in the static crystal's bands, which is crude at 10²¹ per cm³. Phonon drag and polarons are left out, and whether the crystal can be so doped or so heated isn't calculated.", "The remaining notes are on the crystal's structure and ground state.", "In a wide-gap oxide of Ti, V, Nb, Ta, Mo or W, the gap in r²SCAN is typically 0 to 15% below the measured edge of absorption, by our tests."], "caution": "Some of these results are doubtful; see the notes after them.", "values": {"net_doping_per_cm3": [1e+18, 1e+19, 1e+20, 1e+21], "seebeck_coefficient_microvolt_per_K": {"300 K": [-524, -330, -167, -82], "600 K": [-678, -480, -292, -138], "900 K": [-754, -556, -360, -181]}, "seebeck_coefficient_with_scattering_by_density_of_states_microvolt_per_K": {"300 K": [-443, -247, -69, -2], "600 K": [-561, -364, -172, -30], "900 K": [-640, -442, -247, -77]}, "seebeck_coefficient_by_axis_microvolt_per_K": {"best conducting": {"300 K": [-508, -313, -142, -106], "600 K": [-640, -442, -253, -163], "900 K": [-792, -594, -396, -206]}, "second": {"300 K": [-522, -327, -164, -58], "600 K": [-734, -536, -343, -124], "900 K": [-725, -527, -334, -173]}, "third": {"300 K": [-572, -380, -231, -74], "600 K": [-675, -477, -288, -115], "900 K": [-740, -542, -345, -150]}}, "conductivity_over_relaxation_time_1e18_per_ohm_m_s": {"300 K": [0.023, 0.22, 1.9, 11], "600 K": [0.013, 0.13, 1.2, 9.1], "900 K": [0.009, 0.09, 0.88, 7.3]}, "conductivity_over_relaxation_time_by_axis_1e18_per_ohm_m_s": {"best conducting": {"300 K": [0.036, 0.35, 2.8, 14], "600 K": [0.017, 0.16, 1.5, 11], "900 K": [0.01, 0.1, 1.0, 9.3]}, "second": {"300 K": [0.02, 0.2, 1.7, 11], "600 K": [0.012, 0.12, 1.2, 8.8], "900 K": [0.0095, 0.095, 0.91, 7.1]}, "third": {"300 K": [0.013, 0.13, 1.2, 9.0], "600 K": [0.011, 0.11, 1.1, 7.2], "900 K": [0.0075, 0.075, 0.72, 5.5]}}, "fermi_level_above_the_conduction_band_bottom_eV": {"300 K": [-0.09, -0.03, 0.04, 0.15], "600 K": [-0.27, -0.15, -0.03, 0.12], "900 K": [-0.48, -0.31, -0.12, 0.07]}, "conductivity_mass_in_electron_masses": {"300 K": [1.2, 1.3, 1.5, 2.5], "600 K": [2.1, 2.1, 2.3, 3.1], "900 K": [3.1, 3.1, 3.2, 3.9]}, "seebeck_mass_in_electron_masses": {"300 K": [1.3, 1.3, 1.5, 2.8], "600 K": [2.1, 2.1, 2.2, 2.7], "900 K": [2.5, 2.5, 2.5, 2.7]}, "highest_power_factor_over_relaxation_time_1e10_W_per_m_K2_s": {"300 K": 7.9, "600 K": 17, "900 K": 24}, "doping_at_that_power_factor_per_cm3": {"300 K": 7e+20, "600 K": 8e+20, "900 K": 1e+21}, "seebeck_coefficient_at_that_power_factor_microvolt_per_K": {"300 K": -98, "600 K": -152, "900 K": -181}, "with_a_coefficient_of_at_least_100_microvolt_per_K": {"highest_power_factor_over_relaxation_time_1e10_W_per_m_K2_s": {"300 K": 7.9}, "doping_at_that_power_factor_per_cm3": {"300 K": 6e+20}, "seebeck_coefficient_at_that_power_factor_microvolt_per_K": {"300 K": -101}}, "gap_of_these_bands_eV": 4.8}, "structure": {"cell": {"a": 6.148, "b": 7.682, "c": 11.873, "beta": 117.45}, "sites": [["Ba", "4e", 0.0251, -0.0011, 0.3007], ["Ba", "4e", 0.3069, 0.1594, 0.0743], ["Ti", "4e", 0.3434, 0.72, 0.0828], ["O", "4e", 0.1424, 0.6755, 0.6375], ["O", "4e", 0.2591, 0.6813, 0.4281], ["O", "4e", 0.2791, 0.0091, 0.5655], ["O", "4e", 0.3336, 0.2397, 0.8116]], "relaxed_in": "r²SCAN", "starting_structure": "a measured one from the Crystallography Open Database"}, "ground_state": {"method": "r²SCAN", "program": "dft", "energy_above_hull_meV_per_atom": 0, "magnetic_order": "none"}, "notes_on_the_results": {"notes": ["The bands have a gap of 4.80 eV, against a gap of 4.80 eV without spin–orbit coupling.", "Within 0.3 eV of their bottom, the conduction bands have minima at Γ (one valley), at Γ (one valley, 0.09 eV higher) and at a point near k = (0.05, 0, −0.36) (2 valleys, 0.23 eV higher). Here k is in the reciprocal axes of the conventional cell. Valleys with a barrier of under 15 meV between them count as one. Where two bands cross, the interpolation can make the crossing look like a valley.", "The sums count the calculated bands' states within 1.2 eV of the band edges, with BoltzTraP2's limit on the Fermi function's argument (fd._FD_XMAX) set to 60. For the second set, our script finds the mean squared velocity at each energy in bins of 0.005 meV, on up to eight randomly shifted k-meshes.", "BoltzTraP2 interpolated the bands from 659 k-points that symmetry leaves distinct, and misses further points near the edges by about 1 meV. The crystal's lattice planes lie up to 10.5 Å apart, so each k-point near a band edge was put on a line of 16 across the zone, at right angles to those planes. As a check, the sums were repeated with lines of half as many, and with a Fourier series that is smoother from one line to the next, each time with other random shifts. That changes the given tables of Seebeck coefficients and conductivities by 3% or less, with a coefficient's size taken as at least 86 μV/K and at most 500.", "The highest power factor is sought among the dopings of 10¹⁷ to 10²¹ per cm³ that give the coefficient the carriers' own sign, and leave the Fermi level within 0.5 eV of the gap. At 900 K it is still rising at one of those limits. At 300 K its coefficient is under 100 μV/K in size, so the carriers' own conduction of heat would leave a poor thermoelectric."]}, "run_times": {"this_property": ["r²SCAN+SOC single point with band energies, 7 runs (28 atoms, 24 k-points): from 24 s (bands at 5 k-points) to 9.1 min (bands at 137 k-points) on 16 vCPUs, summing to 23 min.", "BoltzTraP2, band interpolation and Boltzmann transport, 3 runs (28 atoms, 37 bands): from 28 s (335 irreducible k-points) to 35 s (659 irreducible k-points) on 4 vCPUs (AMD EPYC), summing to 97 s.", "BoltzTraP2, band interpolation and search for valleys (28 atoms, 37 bands, 118 irreducible k-points): 2 s on 4 vCPUs (AMD EPYC).", "Together these used 6.2 vCPU-hours."]}}